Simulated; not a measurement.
{"formula": "Tl2CdSnBr6", "space_group": "R3", "property": "Mössbauer parameters", "of": {"nucleus": "119Sn"}, "method": {"name": "r²SCAN+rVV10", "program": "dft", "known_error": "In our tests its isomer shifts missed 27 measured ones by 0.12 mm/s on average, and its splittings were typically a quarter off, and too large for tin(II)."}, "notes": ["The parameters are for atoms at rest. Velocities are for the γ ray of 23.87 keV. The splitting has the sign of eQVzz, for the excited level's tabulated quadrupole moment Q of −132 mb (Stone, IAEA, INDC(NDS)-0833, 2021).", "The isomer shift is against CaSnO₃ or SnO₂, from the density at the nucleus by a straight line that is fitted to the measured shifts of 27 sites. How well it ranks similar crystals hasn't been tested.", "Spin–orbit coupling is left out, which can move the gradients at and beside Tl and Sn. In our tests it moved some heavy elements' by next to nothing, and Bi's in Bi₂Se₃ by over half.", "The remaining notes are on the crystal's structure and ground state.", "Without spin–orbit coupling, the gap in r²SCAN+rVV10 of a halide of Tl or Pb is typically about 10% too narrow."], "values": {"sites": {"Sn": {"isomer_shift_mm_per_s": 4.17, "quadrupole_splitting_mm_per_s": -0.12, "Vzz_1e21_V_per_m2": 1.4, "asymmetry": 0, "Vzz_axis": "along c"}}}, "structure": {"cell": {"a": 7.866, "c": 18.792}, "sites": [["Tl", "3a", 0, 0, 0], ["Tl", "3a", 0, 0, 0.4986], ["Cd", "3a", 0, 0, 0.7261], ["Sn", "3a", 0, 0, 0.2266], ["Br", "9b", 0.0045, 0.417, 0.4688], ["Br", "9b", 0.0899, 0.7352, 0.3044]], "relaxed_in": "r²SCAN+rVV10", "starting_structure": "a calculated one from the Alexandria database"}, "ground_state": {"method": "r²SCAN+rVV10", "program": "dft", "energy_above_hull_meV_per_atom": 58, "magnetic_order": "none"}, "notes_on_the_results": {"notes": ["By Löwdin's projections, Sn's valence shell holds 1.94 s and 1.44 p electrons, of which the p orbital along the axis of Vzz holds 0.47 electrons, and the two across it 0.49 each on average. These counts move charge from anions to cations, so they compare only between sites with like neighbours, and to about 0.03 electron. In our tests an imbalance of under 0.2 electron followed the gradient poorly. In a few test crystals an s electron was worth about +3.6 mm/s of shift, and a p electron −0.4."]}, "run_times": {"this_property": ["r²SCAN+rVV10 single point with electric field gradients (10 atoms, 5×5×5 k-mesh): 48 s on 4 vCPUs (Intel Xeon).", "r²SCAN+rVV10 single point (10 atoms, 5×5×5 k-mesh): 45 s on 4 vCPUs (Intel Xeon).", "Together these used 6.2 vCPU-minutes."]}}